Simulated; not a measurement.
{"material": "amorphous Sc₀.₆Zr₀.₄O₁.₇ on Si", "family": "amorphous insulators on silicon, germanium and other cubic channels", "design": {"channel": "Si", "host": "Sc", "guest": "Zr", "share": 0.4, "nitrogen": 0}, "what": "one periodic stack of amorphous Sc₀.₆Zr₀.₄O₁.₇ and Si(001), with two interfaces", "formula": "Sc26Zr17O89Si88", "method": "A stack is periodic, with two abrupt interfaces on Si(001), and has no native oxide, interlayer, hydrogen or fixed charge. The insulator has just enough extra anions to take the electrons of the faces' cut bonds. The insulator was melted and quenched between the faces by the learned potential PET-MAD, with every mass set to 25 u, under restraints that keep the channel whole, its back bonds free of anions, the anions apart and the film unpolarised. Then r²SCAN relaxed it for up to about eight steps at one k-point, with the channel's inner planes held, and lined up the two sides by the potentials at their atoms. The insulator's edges are medians over 6 cells of the glass alone, which PET-MAD quenched and r²SCAN relaxed. They are from PBE0 with 1/ε∞ of exact exchange, in one snapshot of PET-MAD's zero-point and 300 K vibrations. The channel's edges are HSE06's at r²SCAN's lattice, with the valence edge raised as spin–orbit coupling raises r²SCAN's. The code is our DFT code, but for the channel's lattice and spin–orbit shift and the glass's ε∞, which are VASP's.", "check_against_measurements": {"summary": "This method failed its check, against internal photoemission from one group on 12 channels and photoemission from seven groups on silicon. Between channels, a change in the insulator's conduction edge over the channel's valence edge was 0.68 eV off (root mean square), where 0.5 was allowed and predicting no change gives 0.70. A change of insulator was 0.69 eV off for electrons, against 0.64, and 0.87 for holes, against 0.92. Without silica, both were about twice as far off as predicting no change. Against internal photoemission, the conduction edges of insulators other than silica lay 0.5 eV too low on silicon, on average, and 0.5 eV too high on germanium. Barriers for holes were 0.7 eV too high on average, and Al₂O₃'s and HfO₂'s on silicon 0.9 to 2.3 eV too high. Nine of the alloy channels weren't compared, SiGe among them. The channel's gap, which the barrier for electrons subtracts, is unchecked, as are the density, the permittivity and the bonds.", "properties": {}}, "caveats": ["The potential feels no long-range field, and it sets where the ions near the interface end up, and so the interface's dipole. Melting eight pairs again in r²SCAN moved their mean barriers by up to 0.7 eV, and the standard errors leave that out.", "A stack has a gap if r²SCAN gives it over 0.3 eV at its one k-point. The others are averaged in, and the mean is unsound if they are the majority.", "By our own rule, a cell is partly crystallised if its cations' strongest Bragg peak is over half a perfect crystal's. Glassy ones have 0.15 to 0.4 of it, and some lie between.", "The hybrid's gaps of these glasses can miss those of real films by about 2 eV either way. Silica's is 9.9 eV against a measured 8.9 (Afanas'ev and Stesmans, 2000)."], "against_photoemission": "This very pair wasn't compared. In the check's Sc₂O₃ on Si, the insulator's conduction edge over the channel's valence edge is 0.33 eV below one group's measured value, and the barrier for holes is 0.51 eV above what follows from that group's gap of the insulator. This design may miss by another amount.", "this_stack": {"electron_barrier_ev": 1.088, "hole_barrier_ev": 3.431, "r2scan_gap_at_one_k_point_ev": 1.193}, "mean_of_all_stacks": {"electron_barrier_ev": 1.324, "hole_barrier_ev": 3.195, "percent_with_a_gap": 100.0}, "partly_crystallised": false, "strongest_bragg_peak_of_the_cations": 0.337, "mean_atom_of_the_channel_faces": {"bonds_to_insulator_anions": 2.0, "bonds_to_insulator_cations": 0.062, "bonds_along_the_face": 0.0, "share_with_under_four_bonds": 0.0}, "largest_force_left_ev_angstrom": 0.042, "quench_ps": 13.8, "structure_from_learned_potential": {"lattice_angstrom": [[10.88, 0.0, 0.0], [0.0, 10.88, 0.0], [0.0, 0.0, 30.662]], "sites_fractional": [["Si", 0.0189, 0.0054, 0.4368], ["Si", 0.2142, 0.2283, 0.4482], ["Si", 0.0096, 0.5211, 0.4512], ["Si", 0.2189, 0.7292, 0.4479], ["Si", 0.5345, 0.0242, 0.4453], ["Si", 0.7445, 0.2274, 0.4466], ["Si", 0.5162, 0.5267, 0.4431], ["Si", 0.7247, 0.7348, 0.4454], ["Si", 0.1166, 0.3776, 0.4036], ["Si", 0.3732, 0.1261, 0.4055], ["Si", 0.1322, 0.8681, 0.3971], ["Si", 0.3687, 0.6287, 0.4012], ["Si", 0.6304, 0.376, 0.4037], ["Si", 0.8743, 0.1216, 0.3973], ["Si", 0.6283, 0.8796, 0.3987], ["Si", 0.872, 0.6249, 0.403], ["Si", 0.9996, 0.2528, 0.3556], ["Si", 0.2562, 0.002, 0.356], ["Si", 0.9958, 0.7477, 0.3557], ["Si", 0.2472, 0.4977, 0.357], ["Si", 0.4985, 0.2521, 0.3584], ["Si", 0.7509, 0.9987, 0.3533], ["Si", 0.4972, 0.7524, 0.356], ["Si", 0.7513, 0.4992, 0.3566], ["Si", 0.125, 0.125, 0.3105], ["Si", 0.375, 0.375, 0.3105], ["Si", 0.125, 0.625, 0.3105], ["Si", 0.375, 0.875, 0.3105], ["Si", 0.625, 0.125, 0.3105], ["Si", 0.875, 0.375, 0.3105], ["Si", 0.625, 0.625, 0.3105], ["Si", 0.875, 0.875, 0.3105], ["Si", 0.0, 0.0, 0.2661], ["Si", 0.25, 0.25, 0.2661], ["Si", 0.0, 0.5, 0.2661], ["Si", 0.25, 0.75, 0.2661], ["Si", 0.5, 0.0, 0.2661], ["Si", 0.75, 0.25, 0.2661], ["Si", 0.5, 0.5, 0.2661], ["Si", 0.75, 0.75, 0.2661], ["Si", 0.125, 0.375, 0.2218], ["Si", 0.375, 0.125, 0.2218], ["Si", 0.125, 0.875, 0.2218], ["Si", 0.375, 0.625, 0.2218], ["Si", 0.625, 0.375, 0.2218], ["Si", 0.875, 0.125, 0.2218], ["Si", 0.625, 0.875, 0.2218], ["Si", 0.875, 0.625, 0.2218], ["Si", 0.0, 0.25, 0.1774], ["Si", 0.25, 0.0, 0.1774], ["Si", 0.0, 0.75, 0.1774], ["Si", 0.25, 0.5, 0.1774], ["Si", 0.5, 0.25, 0.1774], ["Si", 0.75, 0.0, 0.1774], ["Si", 0.5, 0.75, 0.1774], ["Si", 0.75, 0.5, 0.1774], ["Si", 0.125, 0.125, 0.1331], ["Si", 0.375, 0.375, 0.1331], ["Si", 0.125, 0.625, 0.1331], ["Si", 0.375, 0.875, 0.1331], ["Si", 0.625, 0.125, 0.1331], ["Si", 0.875, 0.375, 0.1331], ["Si", 0.625, 0.625, 0.1331], ["Si", 0.875, 0.875, 0.1331], ["Si", 0.9938, 0.009, 0.0889], ["Si", 0.2523, 0.2482, 0.0877], ["Si", 0.0019, 0.5003, 0.0867], ["Si", 0.25, 0.7517, 0.089], ["Si", 0.5015, 0.9981, 0.086], ["Si", 0.7524, 0.2481, 0.0871], ["Si", 0.5005, 0.4994, 0.0908], ["Si", 0.7538, 0.7463, 0.0881], ["Si", 0.132, 0.3777, 0.0426], ["Si", 0.3736, 0.1221, 0.0406], ["Si", 0.1213, 0.882, 0.0484], ["Si", 0.3841, 0.6293, 0.0469], ["Si", 0.6236, 0.3763, 0.0463], ["Si", 0.8781, 0.133, 0.0385], ["Si", 0.6329, 0.8711, 0.0426], ["Si", 0.88, 0.6256, 0.0408], ["Si", 0.0312, 0.2432, 0.9938], ["Si", 0.2189, 0.0162, 0.9989], ["Si", 0.9908, 0.7783, 0.0002], ["Si", 0.2816, 0.4888, 0.0024], ["Si", 0.4826, 0.2732, 0.0008], ["Si", 0.7754, 0.9755, 0.9975], ["Si", 0.5288, 0.7235, 0.9991], ["Si", 0.7303, 0.5138, 0.0009], ["O", 0.593, 0.1889, 0.7497], ["O", 0.9962, 0.0621, 0.7804], ["O", 0.1818, 0.4449, 0.5986], ["O", 0.2617, 0.5502, 0.9534], ["Sc", 0.3137, 0.1741, 0.8477], ["O", 0.61, 0.6407, 0.4557], ["O", 0.424, 0.3456, 0.564], ["O", 0.9964, 0.738, 0.5607], ["O", 0.2906, 0.191, 0.6109], ["O", 0.4501, 0.3096, 0.8235], ["O", 0.7942, 0.5373, 0.764], ["Zr", 0.1444, 0.3952, 0.7819], ["Sc", 0.1728, 0.9841, 0.7877], ["O", 0.1994, 0.7773, 0.7939], ["Sc", 0.6156, 0.1272, 0.6876], ["O", 0.2894, 0.5163, 0.7726], ["Sc", 0.8246, 0.4076, 0.5373], ["Zr", 0.8633, 0.8661, 0.5396], ["O", 0.6292, 0.3156, 0.6704], ["Sc", 0.3137, 0.1643, 0.7224], ["O", 0.7858, 0.7479, 0.7153], ["Sc", 0.2119, 0.6672, 0.7365], ["O", 0.4315, 0.0467, 0.6904], ["O", 0.9656, 0.9656, 0.667], ["Sc", 0.4677, 0.4868, 0.6927], ["O", 0.3868, 0.3865, 0.9855], ["O", 0.0167, 0.308, 0.9471], ["O", 0.4569, 0.4848, 0.489], ["O", 0.7684, 0.7818, 0.493], ["O", 0.4846, 0.0881, 0.8601], ["O", 0.0613, 0.5246, 0.6707], ["O", 0.0602, 0.7475, 0.7143], ["O", 0.8007, 0.0477, 0.5308], ["O", 0.3032, 0.5715, 0.6812], ["O", 0.2519, 0.7905, 0.4953], ["O", 0.7506, 0.0388, 0.8125], ["O", 0.6869, 0.2086, 0.8797], ["Sc", 0.1318, 0.8954, 0.6853], ["Zr", 0.4761, 0.861, 0.7052], ["O", 0.5662, 0.469, 0.8968], ["O", 0.5622, 0.6324, 0.8174], ["Zr", 0.7218, 0.3538, 0.737], ["O", 0.8146, 0.204, 0.7084], ["O", 0.1933, 0.7098, 0.6102], ["Sc", 0.0006, 0.1807, 0.7262], ["O", 0.6318, 0.6197, 0.9833], ["O", 0.0793, 0.7449, 0.96], ["O", 0.8245, 0.4495, 0.6892], ["O", 0.688, 0.5192, 0.5399], ["Zr", 0.8417, 0.869, 0.8528], ["Zr", 0.234, 0.3012, 0.5614], ["O", 0.908, 0.6888, 0.6448], ["O", 0.5445, 0.1141, 0.6181], ["O", 0.0114, 0.7865, 0.8611], ["O", 0.7619, 0.8932, 0.5948], ["Zr", 0.6476, 0.6641, 0.7583], ["Sc", 0.379, 0.4403, 0.912], ["Sc", 0.9007, 0.1532, 0.8281], ["Sc", 0.5856, 0.0961, 0.9161], ["Sc", 0.8186, 0.8547, 0.6561], ["Sc", 0.631, 0.6436, 0.8771], ["Zr", 0.9239, 0.6097, 0.7099], ["O", 0.7045, 0.0188, 0.9545], ["O", 0.1521, 0.2727, 0.8299], ["O", 0.0383, 0.5501, 0.7657], ["Sc", 0.0929, 0.346, 0.8889], ["O", 0.1608, 0.0532, 0.7183], ["O", 0.3151, 0.1065, 0.7828], ["O", 0.7158, 0.7983, 0.8893], ["O", 0.968, 0.9503, 0.4825], ["O", 0.1015, 0.1238, 0.4598], ["Sc", 0.7436, 0.9253, 0.7569], ["O", 0.275, 0.2983, 0.9005], ["O", 0.4341, 0.6723, 0.5612], ["O", 0.0658, 0.502, 0.8474], ["O", 0.7742, 0.4344, 0.9586], ["O", 0.2381, 0.7813, 0.8886], ["Sc", 0.7108, 0.0961, 0.5829], ["Sc", 0.1536, 0.8528, 0.5674], ["Sc", 0.4144, 0.826, 0.5217], ["O", 0.3305, 0.9288, 0.5631], ["O", 0.5641, 0.4705, 0.7495], ["O", 0.1689, 0.2979, 0.7276], ["Sc", 0.4776, 0.2923, 0.6233], ["O", 0.2978, 0.8244, 0.7149], ["Zr", 0.8929, 0.4646, 0.8157], ["O", 0.5772, 0.8496, 0.7613], ["O", 0.0171, 0.982, 0.5638], ["O", 0.7894, 0.7886, 0.7975], ["O", 0.6313, 0.1333, 0.4595], ["Zr", 0.5941, 0.1868, 0.817], ["O", 0.5322, 0.2302, 0.9537], ["O", 0.957, 0.4792, 0.4977], ["O", 0.9074, 0.3236, 0.8656], ["O", 0.7319, 0.323, 0.805], ["O", 0.7817, 0.5364, 0.864], ["O", 0.0604, 0.2153, 0.5626], ["Zr", 0.1674, 0.672, 0.8444], ["O", 0.9111, 0.4455, 0.5964], ["Zr", 0.3687, 0.6694, 0.6256], ["O", 0.196, 0.0222, 0.8518], ["Zr", 0.829, 0.3187, 0.6391], ["O", 0.4853, 0.5098, 0.6248], ["Sc", 0.2678, 0.7492, 0.949], ["O", 0.9418, 0.022, 0.874], ["O", 0.7203, 0.291, 0.5839], ["Sc", 0.184, 0.3916, 0.6642], ["O", 0.1835, 0.9669, 0.6272], ["O", 0.5016, 0.948, 0.4885], ["O", 0.6789, 0.956, 0.6918], ["O", 0.1177, 0.6241, 0.4593], ["O", 0.8854, 0.8777, 0.9837], ["Sc", 0.9612, 0.1238, 0.5155], ["Sc", 0.3732, 0.0149, 0.6186], ["O", 0.031, 0.2538, 0.6581], ["Zr", 0.5158, 0.506, 0.5504], ["O", 0.8281, 0.2625, 0.4896], ["Sc", 0.107, 0.9284, 0.8951], ["O", 0.3248, 0.5475, 0.8606], ["O", 0.851, 0.1318, 0.6215], ["O", 0.4417, 0.8348, 0.6389], ["O", 0.2395, 0.9432, 0.9531], ["O", 0.4535, 0.7594, 0.9556], ["O", 0.5276, 0.6741, 0.705], ["O", 0.1218, 0.1244, 0.9857], ["Zr", 0.0263, 0.5946, 0.6072], ["O", 0.3735, 0.3232, 0.6807], ["Sc", 0.44, 0.4894, 0.8102], ["O", 0.9571, 0.3181, 0.7756], ["Zr", 0.0385, 0.0969, 0.6192], ["Zr", 0.7366, 0.3796, 0.8988], ["O", 0.2471, 0.2789, 0.4963]]}, "structure_after_r2scan": {"lattice_angstrom": [[10.88, 0.0, 0.0], [0.0, 10.88, 0.0], [0.0, 0.0, 30.662]], "sites_fractional": [["Si", 0.0164, 0.0023, 0.4353], ["Si", 0.2118, 0.2253, 0.4461], ["Si", 0.0087, 0.5186, 0.4478], ["Si", 0.2179, 0.7251, 0.4461], ["Si", 0.5309, 0.0212, 0.4446], ["Si", 0.7421, 0.2226, 0.4464], ["Si", 0.5156, 0.5262, 0.4422], ["Si", 0.7233, 0.7339, 0.4442], ["Si", 0.1159, 0.3746, 0.4022], ["Si", 0.3719, 0.1246, 0.4051], ["Si", 0.1318, 0.8662, 0.3964], ["Si", 0.3689, 0.6266, 0.4003], ["Si", 0.6311, 0.3748, 0.4041], ["Si", 0.8724, 0.1197, 0.3968], ["Si", 0.6271, 0.8792, 0.3985], ["Si", 0.8701, 0.6248, 0.4021], ["Si", 0.9981, 0.2508, 0.3549], ["Si", 0.2556, 0.0011, 0.3555], ["Si", 0.995, 0.7467, 0.355], ["Si", 0.2462, 0.4968, 0.3562], ["Si", 0.4988, 0.2513, 0.3582], ["Si", 0.7492, 0.9975, 0.3528], ["Si", 0.4971, 0.7517, 0.3556], ["Si", 0.7503, 0.498, 0.356], ["Si", 0.125, 0.125, 0.3105], ["Si", 0.375, 0.375, 0.3105], ["Si", 0.125, 0.625, 0.3105], ["Si", 0.375, 0.875, 0.3105], ["Si", 0.625, 0.125, 0.3105], ["Si", 0.875, 0.375, 0.3105], ["Si", 0.625, 0.625, 0.3105], ["Si", 0.875, 0.875, 0.3105], ["Si", 0.0, 0.0, 0.2661], ["Si", 0.25, 0.25, 0.2661], ["Si", 0.0, 0.5, 0.2661], ["Si", 0.25, 0.75, 0.2661], ["Si", 0.5, 0.0, 0.2661], ["Si", 0.75, 0.25, 0.2661], ["Si", 0.5, 0.5, 0.2661], ["Si", 0.75, 0.75, 0.2661], ["Si", 0.125, 0.375, 0.2218], ["Si", 0.375, 0.125, 0.2218], ["Si", 0.125, 0.875, 0.2218], ["Si", 0.375, 0.625, 0.2218], ["Si", 0.625, 0.375, 0.2218], ["Si", 0.875, 0.125, 0.2218], ["Si", 0.625, 0.875, 0.2218], ["Si", 0.875, 0.625, 0.2218], ["Si", 0.0, 0.25, 0.1774], ["Si", 0.25, 0.0, 0.1774], ["Si", 0.0, 0.75, 0.1774], ["Si", 0.25, 0.5, 0.1774], ["Si", 0.5, 0.25, 0.1774], ["Si", 0.75, 0.0, 0.1774], ["Si", 0.5, 0.75, 0.1774], ["Si", 0.75, 0.5, 0.1774], ["Si", 0.125, 0.125, 0.1331], ["Si", 0.375, 0.375, 0.1331], ["Si", 0.125, 0.625, 0.1331], ["Si", 0.375, 0.875, 0.1331], ["Si", 0.625, 0.125, 0.1331], ["Si", 0.875, 0.375, 0.1331], ["Si", 0.625, 0.625, 0.1331], ["Si", 0.875, 0.875, 0.1331], ["Si", 0.9945, 0.0079, 0.0888], ["Si", 0.2527, 0.2475, 0.0876], ["Si", 0.0015, 0.5, 0.0865], ["Si", 0.2498, 0.7516, 0.0891], ["Si", 0.5018, 0.9972, 0.0861], ["Si", 0.7528, 0.2476, 0.0873], ["Si", 0.5003, 0.499, 0.0906], ["Si", 0.7542, 0.7455, 0.0878], ["Si", 0.1298, 0.375, 0.0424], ["Si", 0.3742, 0.1205, 0.0402], ["Si", 0.1217, 0.8801, 0.0479], ["Si", 0.3817, 0.6288, 0.0465], ["Si", 0.6242, 0.3754, 0.0463], ["Si", 0.8768, 0.131, 0.0384], ["Si", 0.6311, 0.8692, 0.0426], ["Si", 0.8806, 0.6253, 0.0397], ["Si", 0.0305, 0.2372, 0.9944], ["Si", 0.2198, 0.0135, 0.9987], ["Si", 0.9902, 0.7803, 0.999], ["Si", 0.2792, 0.4863, 0.0027], ["Si", 0.4834, 0.2731, 0.001], ["Si", 0.7734, 0.974, 0.9981], ["Si", 0.5279, 0.7215, 0.9988], ["Si", 0.7289, 0.5129, 0.001], ["O", 0.5988, 0.1765, 0.7507], ["O", 0.9957, 0.0569, 0.7807], ["O", 0.1783, 0.4335, 0.5985], ["O", 0.2576, 0.546, 0.9533], ["Sc", 0.3094, 0.1638, 0.8483], ["O", 0.6064, 0.6426, 0.4551], ["O", 0.4228, 0.3406, 0.5609], ["O", 0.9959, 0.7275, 0.5608], ["O", 0.3023, 0.1769, 0.6045], ["O", 0.4462, 0.2992, 0.8221], ["O", 0.793, 0.5296, 0.7642], ["Zr", 0.1407, 0.3876, 0.7834], ["Sc", 0.1688, 0.9743, 0.7893], ["O", 0.2005, 0.7678, 0.7926], ["Sc", 0.6048, 0.1166, 0.6882], ["O", 0.2856, 0.5075, 0.7741], ["Sc", 0.8276, 0.4066, 0.5336], ["Zr", 0.8659, 0.8592, 0.5387], ["O", 0.6208, 0.308, 0.6722], ["Sc", 0.3067, 0.1518, 0.7226], ["O", 0.781, 0.7382, 0.7149], ["Sc", 0.2072, 0.6538, 0.7357], ["O", 0.4275, 0.0338, 0.6914], ["O", 0.9618, 0.9573, 0.6642], ["Sc", 0.4689, 0.4658, 0.6907], ["O", 0.3856, 0.3849, 0.9857], ["O", 0.0121, 0.3011, 0.9473], ["O", 0.4545, 0.4855, 0.4882], ["O", 0.7691, 0.7779, 0.4922], ["O", 0.4817, 0.0824, 0.8608], ["O", 0.0564, 0.512, 0.6706], ["O", 0.0559, 0.7381, 0.7136], ["O", 0.8017, 0.0415, 0.5309], ["O", 0.3016, 0.5511, 0.6808], ["O", 0.2503, 0.7832, 0.4944], ["O", 0.7511, 0.0306, 0.8127], ["O", 0.6845, 0.2003, 0.8802], ["Sc", 0.1278, 0.8849, 0.6842], ["Zr", 0.4723, 0.8474, 0.704], ["O", 0.5628, 0.4621, 0.8951], ["O", 0.5606, 0.6238, 0.8165], ["Zr", 0.7229, 0.3444, 0.7379], ["O", 0.8193, 0.2059, 0.7044], ["O", 0.1925, 0.6985, 0.6111], ["Sc", 0.0014, 0.1747, 0.7258], ["O", 0.6292, 0.6165, 0.9826], ["O", 0.0754, 0.7527, 0.9568], ["O", 0.8125, 0.4482, 0.6881], ["O", 0.6879, 0.5124, 0.5361], ["Zr", 0.8421, 0.8598, 0.8529], ["Zr", 0.2348, 0.2933, 0.5595], ["O", 0.9052, 0.6793, 0.6445], ["O", 0.5451, 0.0978, 0.6192], ["O", 0.0126, 0.7771, 0.8595], ["O", 0.7636, 0.8893, 0.5946], ["Zr", 0.6431, 0.6518, 0.7567], ["Sc", 0.3776, 0.4329, 0.9133], ["Sc", 0.9026, 0.143, 0.8296], ["Sc", 0.58, 0.092, 0.9175], ["Sc", 0.8154, 0.8446, 0.6562], ["Sc", 0.6288, 0.6367, 0.8765], ["Zr", 0.9201, 0.6, 0.7098], ["O", 0.7012, 0.0167, 0.9549], ["O", 0.1433, 0.2614, 0.8309], ["O", 0.0374, 0.5406, 0.7642], ["Sc", 0.0896, 0.3402, 0.8898], ["O", 0.1588, 0.0375, 0.7195], ["O", 0.3098, 0.0979, 0.7835], ["O", 0.7167, 0.7891, 0.8891], ["O", 0.9664, 0.9448, 0.4811], ["O", 0.0995, 0.1205, 0.4582], ["Sc", 0.7364, 0.9157, 0.758], ["O", 0.2724, 0.2927, 0.9001], ["O", 0.4324, 0.6638, 0.5619], ["O", 0.0643, 0.4937, 0.8466], ["O", 0.7722, 0.4335, 0.9583], ["O", 0.2379, 0.7719, 0.889], ["Sc", 0.7094, 0.0843, 0.5828], ["Sc", 0.1547, 0.8415, 0.5671], ["Sc", 0.4146, 0.8137, 0.5196], ["O", 0.3314, 0.9126, 0.5627], ["O", 0.5633, 0.4605, 0.7485], ["O", 0.1689, 0.2889, 0.7299], ["Sc", 0.4839, 0.2791, 0.6183], ["O", 0.2946, 0.8047, 0.7101], ["Zr", 0.8885, 0.457, 0.8166], ["O", 0.5719, 0.8367, 0.7603], ["O", 0.0198, 0.9716, 0.5618], ["O", 0.7878, 0.7805, 0.7974], ["O", 0.6284, 0.1299, 0.4596], ["Zr", 0.5933, 0.1799, 0.8182], ["O", 0.5328, 0.2341, 0.9529], ["O", 0.9547, 0.4764, 0.4945], ["O", 0.9037, 0.3165, 0.8655], ["O", 0.726, 0.3195, 0.806], ["O", 0.7787, 0.5289, 0.8643], ["O", 0.0622, 0.2054, 0.5613], ["Zr", 0.1695, 0.6641, 0.8442], ["O", 0.9017, 0.4355, 0.5954], ["Zr", 0.369, 0.6578, 0.6266], ["O", 0.1942, 0.0114, 0.853], ["Zr", 0.8065, 0.3172, 0.6381], ["O", 0.4849, 0.4977, 0.6237], ["Sc", 0.269, 0.7449, 0.9503], ["O", 0.9428, 0.0121, 0.8745], ["O", 0.6864, 0.2866, 0.5878], ["Sc", 0.1858, 0.3816, 0.6643], ["O", 0.183, 0.9588, 0.6267], ["O", 0.4957, 0.9436, 0.4877], ["O", 0.6791, 0.9502, 0.6923], ["O", 0.1178, 0.619, 0.4575], ["O", 0.8843, 0.879, 0.9829], ["Sc", 0.9624, 0.1166, 0.5145], ["Sc", 0.3723, 0.0028, 0.6172], ["O", 0.0545, 0.233, 0.6593], ["Zr", 0.5162, 0.4993, 0.5494], ["O", 0.824, 0.2559, 0.4904], ["Sc", 0.1054, 0.9152, 0.8973], ["O", 0.324, 0.5387, 0.8612], ["O", 0.852, 0.1394, 0.6176], ["O", 0.4455, 0.8238, 0.6378], ["O", 0.2437, 0.9396, 0.9529], ["O", 0.4542, 0.7581, 0.9547], ["O", 0.5237, 0.6607, 0.7031], ["O", 0.1213, 0.1195, 0.9843], ["Zr", 0.0244, 0.5833, 0.6076], ["O", 0.3704, 0.3048, 0.6781], ["Sc", 0.4388, 0.4799, 0.8112], ["O", 0.9509, 0.311, 0.7749], ["Zr", 0.0362, 0.0895, 0.6178], ["Zr", 0.7324, 0.3723, 0.8998], ["O", 0.2437, 0.2765, 0.4944]]}, "definitions": "The barrier for holes is the channel's valence edge less the insulator's, and that for electrons is the insulator's conduction edge less the channel's. By our own rule, the glass's valence edge passes over one filled level for every 20 anions, which in oxides usually puts it 0.2 to 0.7 eV under the highest, and with nitrogen can put it further. Its conduction edge passes over up to as many empty levels that are spread over fewer than ten atoms.", "run_times": ["r²SCAN and HSE06 on the channel's crystal in our DFT code (8 atoms): 26 s on 16 vCPUs (Intel Xeon).", "melt, quench and vibrations of the glass with PET-MAD, 6 runs (108 atoms): 1,836 to 2,384 s each on 4 vCPUs (AMD EPYC).", "r²SCAN relaxation of the glass in our DFT code, 6 runs (108 atoms): 117 to 609 s each on 16 vCPUs (AMD EPYC, Intel Xeon).", "levels of the glass in our DFT code, once with HSE06 and twice with dielectric-dependent PBE0, 6 runs (108 atoms): 247 to 283 s each on 16 vCPUs (AMD EPYC).", "melt and quench of the insulator on the channel with PET-MAD, 10 runs (220 atoms): 997 to 1,579 s each on 16 vCPUs (AMD EPYC).", "r²SCAN relaxation of the stack in our DFT code, 10 runs (220 atoms): 108 to 362 s each on 16 vCPUs (AMD EPYC, Intel Xeon)."]}